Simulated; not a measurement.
{"formula": "CeRu4P12", "space_group": "Im-3", "property": "the band gap in LAK, TASK, mTASK or HLE17, semilocal stand-ins for a hybrid", "method": {"name": "a meta-GGA made for gaps, starting from the crystal as relaxed in r²SCAN", "program": "VASP 6.6.1", "settings": {"functional": "HLE17"}, "run_in": "HLE17", "in_general": "Each meta-GGA is self-consistent on the ground state's structure and magnetic order, without spin–orbit coupling. Against measured gaps, our mean signed errors for s–p semiconductors and for insulators over 4.5 eV were: TASK +0.1 and −0.5 eV, mTASK +0.4 and +0.5, LAK −0.2 and −2.4, HLE17 −0.3 and −1.7, and r²SCAN −0.6 and −2.5. All were low for oxides with empty d shells, and TASK averaged −0.7 in oxides and fluorides. VASP gives the levels, and our own scripts find the band edges. Any check in GPAW calls Libxc through a wrapper of our own for LAK and HLE17, and makes some of its PAW files afresh.", "caveats": ["In an insulator, potentials of this kind put the f levels of Ce too near the Fermi level. So a real gap that involves them usually comes out too small, and is often missing where the shell holds electrons.", "HLE17's authors scaled its exchange and correlation empirically, partly to match semiconductors' measured band gaps, and this crystal may have been among those used."]}, "notes": ["In an insulator, potentials of this kind put the f levels of Ce too near the Fermi level. So a real gap that involves them usually comes out too small, and is often missing where the shell holds electrons."], "structure": {"cell": {"a": 8.065}, "sites": [["Ce", "2a", 0, 0, 0], ["Ru", "8c", 0.25, 0.25, 0.25], ["P", "24g", 0, 0.1436, 0.3567]], "relaxed_in": "r²SCAN", "starting_structure": "a calculated one from the Materials Project"}, "values": {"band_gap_in_HLE17_in_eV": 0, "excess_of_the_least_direct_gap_over_the_band_gap_in_HLE17_in_eV": null}, "notes_on_the_results": {"notes": ["Band gap in HLE17, by VASP, on the structure and in the magnetic order that r²SCAN gave: none, or under 0.05 eV, as the valence and conduction bands touch or nearly do. It keeps the ground state's symmetry and order of moments, so a gapped state with the orbitals or the charges ordered otherwise would be missed.", "Band gap in r²SCAN itself, by our DFT code in the ground state: 0.41 eV, indirect.", "Moments within atomic spheres in HLE17: Ce 1.31 μB (r²SCAN has 0.69)."]}, "run_times": {"this_calculation": ["VASP, HLE17 ground state and band-edge search, including its r²SCAN start (34 atoms, 54 k-points, spin-polarised): 3.7 h on 16 vCPUs (AMD EPYC)."]}}